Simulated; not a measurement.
{"formula": "N2O4", "space_group": "Im-3", "property": "effective masses", "method": {"name": "r²SCAN+rVV10 without spin–orbit coupling or phonons, as the bare bands' conductivity masses, averaged over each edge's carriers at 300 K", "program": "The DFT code and BoltzTraP2 26.3.1", "known_error": "We have no test on crystals of molecules or on bands as narrow as its electrons', whose masses depend strongly on the functional, and whose real carriers often hop as small polarons."}, "notes": ["The distance to the next band is the least at one k-point, among the states within 0.1 eV of the edge.", "The remaining notes are on the crystal's structure and ground state.", "In a crystal of molecules, the gap in r²SCAN+rVV10 was typically 35 to 45% narrower than by G₀W₀ in our tests."], "structure": {"cell": {"a": 7.6}, "sites": [["N", "12d", 0.3821, 0, 0], ["O", "24g", 0, 0.144, 0.3219]], "relaxed_in": "r²SCAN+rVV10", "starting_structure": "a measured one from the Crystallography Open Database"}, "values": {"electron_mass_mₑ": 9.5, "electron_density_of_states_mass_mₑ": 13, "effective_density_of_conduction_states_at_300_K_per_cm3": 1.2e+21, "conduction_bottom_at": "H", "distance_to_the_next_conduction_band_eV": 0.0, "hole_mass_mₑ": 2.6, "hole_density_of_states_mass_mₑ": 4.4, "effective_density_of_valence_states_at_300_K_per_cm3": 2.3e+20, "valence_top_at": "H", "distance_to_the_next_valence_band_eV": 0.0}, "ground_state": {"method": "r²SCAN+rVV10", "program": "dft", "energy_above_hull_meV_per_atom": 0, "magnetic_order": "none"}, "notes_on_the_results": {"notes": ["Three bands meet at the conduction bottom, to within 5 meV.", "Two bands meet at the valence top, to within 5 meV.", "The remaining notes are on the crystal's structure and ground state.", "Its volume ends 6% smaller than in the measured structure from which it began. The calculation leaves out thermal and zero-point expansion."]}, "run_times": {"this_property": ["r²SCAN+rVV10 single point with band energies (18 atoms, 4×4×4 k-mesh, bands at 23 k-points): 6 s on 4 vCPUs (Intel Xeon).", "r²SCAN+rVV10 single point with band energies, 4 runs (18 atoms, 4×4×4 k-mesh): from 5 s (bands at 37 k-points) to 11 s (bands at 320 k-points) on 16 vCPUs, summing to 33 s.", "BoltzTraP2, band interpolation and Boltzmann transport (18 atoms, 6 bands, 154 irreducible k-points): 7 s on 4 vCPUs (Intel Xeon).", "Together these used 9.7 vCPU-minutes."]}}